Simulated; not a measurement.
{"formula": "Ta2CoB2", "space_group": "P4/mbm", "property": "orbital make-up of the electronic states", "method": {"name": "r²SCAN, with Löwdin's projections of the states", "program": "our DFT code", "known_error": "In our tests on 61 crystals, our DFT code and VASP agreed within 0.05 eV on a centre and 1 point on a share nine times in ten, but another choice of orbitals often changes a share by 10 to 60% of itself, and typically moves a centre by 0.1 eV, or by 0.3 for an early metal's d and 0.7 for a metal's p."}, "notes": ["Our DFT code projects the states on free atoms' orbitals, made orthogonal by Löwdin's method, and our own script averages over energy, so counts and shares are approximate.", "A shell's centre is the mean energy of the middle 80% of its filled states, over all its element's atoms, and its marks are the means around their 10% and 90% points. Its count includes its share of the bonds, so a formally empty shell has one too.", "Energies are from the Fermi level, and states are counted down to −12 eV, or −17 for Ta 5d and B 2p. A shell may have gaps between its marks, so its centre is a mean and needn't be a level. Weight in a distant band can pull a mark far out, and the centre too.", "Densities of states are of both spins, and are converged to about 5%, except beside narrow peaks and in dips. Those at the Fermi level are averaged over about 0.1 eV, so beside a steep edge they take in its tail.", "The rest of the states lies in shells that aren't named, such as most elements' outer s, or in no orbital, as between the atoms. Most metals' empty p shells aren't projected on, so their neighbours' counts and shares take in part of that weight.", "These states are calculated without spin–orbit coupling, which would split Ta 5d.", "The remaining notes are on the crystal's structure and ground state.", "r²SCAN puts the magnetic metals Cr, Fe and Co too low in energy beside many of their compounds, so one that has been made can seem unstable, most of all where that element is among its competing phases.", "r²SCAN can give a metal moments that are too large, or that the real one lacks, and can choose the wrong order."], "caution": "The crystal's structure or ground state is in some doubt; see the notes after the results.", "values": {"filled_shells": {"Ta 5d": {"electrons_per_atom": 4.0, "centre_eV": -3.78, "lower_mark_eV": -7.8, "upper_mark_eV": -1.1}, "Co 3d": {"electrons_per_atom": 7.6, "centre_eV": -3.31, "lower_mark_eV": -5.1, "upper_mark_eV": -1.6}, "B 2p": {"electrons_per_atom": 2.7, "centre_eV": -4.56, "lower_mark_eV": -8.3, "upper_mark_eV": -1.9}}, "states_at_the_fermi_level_per_eV_per_atom": 0.31, "mean_states_per_eV_per_atom_in_ranges_from_the_fermi_level": {"−1.5 to 0 eV": 0.27, "−0.3 to 0 eV": 0.25, "0 to 0.3 eV": 0.43, "0 to 1.5 eV": 0.54}, "shares_at_the_fermi_level_percent": {"Ta 5d": 57, "Co 3d": 27, "B 2p": 11, "the rest": 4}, "states_at_the_fermi_level_per_eV_per_atom_of_its_element": {"Ta 5d": 0.45, "Co 3d": 0.43, "B 2p": 0.088}}, "structure": {"cell": {"a": 5.815, "c": 3.302}, "sites": [["Ta", "4g", 0.1813, 0.6813, 0], ["Co", "2b", 0, 0, 0.5], ["B", "4h", 0.3908, 0.8908, 0.5]], "relaxed_in": "r²SCAN", "starting_structure": "a calculated one from the Alexandria database"}, "ground_state": {"method": "r²SCAN", "program": "our DFT code", "energy_above_hull_meV_per_atom": 18, "magnetic_order": "antiferromagnetic", "kind_of_order_is_decided_in_this_method": false}, "notes_on_the_results": {"notes": ["Within 1.5 eV of the Fermi level the density of states, per eV and atom and averaged over about 0.1 eV, is highest (0.79) at +0.60 eV. Within 1.5 eV of the Fermi level it is lowest (0.22) at −0.75 eV.", "The remaining notes are on the crystal's structure and ground state.", "The magnetic order is undecided, since the lowest states are too close to rank with confidence."]}, "run_times": {"this_property": ["Our DFT code, r²SCAN single point with density of states (20 atoms, 6×6×6 k-mesh, 1,440-point k-mesh for the density of states, spin-polarised): 29 s on 16 vCPUs (AMD EPYC)."]}}